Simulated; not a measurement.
{"formula": "GaSI", "space_group": "Pca2_1", "property": "electric field gradients and quadrupole couplings", "method": {"name": "r²SCAN+rVV10", "program": "dft", "known_error": "In our tests on 74 crystals, 83 quadrupole couplings of various elements lay typically 10% from the measured ones, and within 25% four times in five, though small ones can be far off."}, "notes": ["The gradients are for atoms at rest. Vzz is the tensor's principal value of largest size. A coupling is the size of eQVzz/h, for the isotope's tabulated quadrupole moment Q (Stone, IAEA, INDC(NDS)-0833, 2021).", "Spin–orbit coupling is left out, which can move the gradients at and beside I. In our tests it moved some heavy elements' by next to nothing, and Bi's in Bi₂Se₃ by over half.", "The remaining notes are on the crystal's structure and ground state.", "The gap in r²SCAN+rVV10 is typically 20 to 30% too narrow, by our tests.", "With spin–orbit coupling a gap in r²SCAN+rVV10 is usually too narrow, so it needn't be nearer the real one than the gap without."], "caution": "The crystal's structure or ground state is in some doubt; see the notes after the results.", "structure": {"cell": {"a": 6.447, "b": 9.297, "c": 6.065}, "sites": [["Ga", "4a", 0.0875, 0.1106, 0], ["S", "4a", 0.0706, 0.0974, 0.3824], ["I", "4a", 0.0307, 0.6482, 0.3782]], "relaxed_in": "r²SCAN+rVV10", "starting_structure": "a calculated one, made by putting other elements into a structure from the Materials Project or the Crystallography Open Database and relaxing it with the learned potential PET-OMat"}, "values": {"sites": {"Ga": {"Vzz_1e21_V_per_m2": -4.23, "asymmetry": 0.03, "isotope": "69Ga", "quadrupole_coupling_size_MHz": 17.5, "highest_NQR_line_MHz": 8.74}, "S": {"Vzz_1e21_V_per_m2": -10.3, "asymmetry": 0.15, "isotope": "33S", "quadrupole_coupling_size_MHz": 17.2, "highest_NQR_line_MHz": 8.64}, "I": {"Vzz_1e21_V_per_m2": 71.6, "asymmetry": 0.03, "Vzz_axis": "towards a neighbouring Ga", "isotope": "127I", "quadrupole_coupling_size_MHz": 1191, "highest_NQR_line_MHz": 357}}}, "ground_state": {"method": "r²SCAN+rVV10", "program": "dft", "energy_above_hull_meV_per_atom": 0, "magnetic_order": "none"}, "notes_on_the_results": {"notes": ["Among the atoms of I, Vzz lies along 4 different directions.", "By Löwdin's projections, I's p orbital along the axis of Vzz holds 1.40 electrons, and the two across it 1.89 each on average. These counts move charge from anions to cations, so they compare only between sites with like neighbours, and to about 0.03 electron. In our tests such counts followed large changes of a gradient, but not always those of about 10%.", "The remaining notes are on the crystal's structure and ground state.", "Learned potentials relaxed some other structures of this formula and put them higher, and DFT didn't calculate them, so one may still be lower."]}, "run_times": {"this_property": ["r²SCAN+rVV10 single point with electric field gradients (12 atoms, 96 k-points): 21 s on 4 vCPUs (AMD EPYC).", "r²SCAN+rVV10 single point (12 atoms, 96 k-points): 71 s on 4 vCPUs (Intel Xeon).", "Together these used 6.1 vCPU-minutes."]}}